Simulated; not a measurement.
{"formula": "InTe", "space_group": "R3m", "property": "dielectric response", "method": {"name": "r²SCAN perturbation theory for the field, and r²SCAN+rVV10 finite displacements for the vibrations, at 0 K", "program": "dft", "known_error": "In our tests against measurements, in r²SCAN, electronic permittivities of main-group and closed-shell compounds were typically 4% too high (65 crystals), and static ones under 20 were 4% off (85, mostly measured at room temperature)."}, "notes": ["In our tests on crystals that have gaps under 1.5 eV and no Pb or Bi, the electronic permittivity was up to 40% off.", "The indices and the reflectance, at normal incidence, hold well below the gap and above the vibrations, and the polarisability is by Clausius and Mossotti's relation. A single permittivity is a mean over directions, and the single index and the reflectance follow from the mean electronic permittivity. The principal indices are listed lowest first, and the birefringence is their spread.", "Tensors have x along a and y in the plane of a and b, and a Born tensor is that of the atom at its site's listed position, with a row for each direction of the field. An element's sites are numbered in the structure's order.", "The listed frequencies are harmonic, at Γ and transverse, with each degenerate set given once. Stability away from Γ wasn't calculated.", "The static permittivity is for a cell that keeps its shape, so it leaves out any part from a piezoelectric strain.", "The values leave out spin–orbit coupling.", "The remaining notes are on the crystal's structure and ground state.", "Without spin–orbit coupling, a narrow gap in r²SCAN+rVV10 of a compound of Sb, Te, Hg or Tl can be too wide as well as too narrow."], "caution": "Some of these results are doubtful; see the notes after them.", "structure": {"cell": {"a": 4.312, "c": 26.659}, "sites": [["In", "3a", 0, 0, 0], ["In", "3a", 0, 0, 0.1042], ["Te", "3a", 0, 0, 0.2816], ["Te", "3a", 0, 0, 0.4894]], "relaxed_in": "r²SCAN+rVV10", "starting_structure": "a calculated one from the Open Quantum Materials Database"}, "values": {"static_permittivity": 10.7, "electronic_permittivity": 8.56, "ionic_permittivity": 2.15, "refractive_index": 2.93, "principal_refractive_indices": [2.853, 2.961, 2.961], "birefringence": 0.108, "reflectance_below_the_gap": 0.241, "electronic_polarisability_Å3_per_formula_unit": 12.2, "static_permittivity_tensor": [[11.7, 0, 0], [0, 11.7, 0], [0, 0, 8.69]], "electronic_permittivity_tensor": [[8.77, 0, 0], [0, 8.77, 0], [0, 0, 8.14]], "born_charges_e": [{"site": "In1", "mean": 1.92, "tensor": [[2.34, 0, 0], [0, 2.34, 0], [0, 0, 1.09]]}, {"site": "In2", "mean": 1.89, "tensor": [[2.3, 0, 0], [0, 2.3, 0], [0, 0, 1.07]]}, {"site": "Te1", "mean": -1.87, "tensor": [[-2.3, 0, 0], [0, -2.3, 0], [0, 0, -1.03]]}, {"site": "Te2", "mean": -1.94, "tensor": [[-2.34, 0, 0], [0, -2.34, 0], [0, 0, -1.14]]}], "infrared_active_frequencies_cm-1": [34, 91, 141, 144, 156, 206], "permittivity_that_each_adds": [0.01, 0.0, 0.09, 1.87, 0.18, 0.0], "other_optical_frequencies_cm-1": [], "highest_polar_longitudinal_frequency_cm-1": 206}, "ground_state": {"method": "r²SCAN+rVV10", "program": "dft", "energy_above_hull_meV_per_atom": 0, "magnetic_order": "none"}, "notes_on_the_results": {"notes": ["The least direct gap is only 0.75 eV in r²SCAN+rVV10, whose gaps are usually too narrow, so the electronic permittivity and the figures that grow with it may be too large. In our tests r²SCAN's ε∞ was 7% above measurement in GaAs, but 29% in Cu₂O, whose band edge has d states.", "Of the 2.15 that the ions add to the mean permittivity, 1.87 comes from the vibration at 144 cm⁻¹ (kinetic energy 52% In and 48% Te) and 0.18 from that at 156 cm⁻¹ (53% In and 47% Te). The polar vibrations' mean frequency, weighted by what each adds and taken over inverse squares, is 145 cm⁻¹. That leaves out those under 141 cm⁻¹, which together add only 0.01.", "The lowest optical vibration's kinetic energy is 51% In and 49% Te, and the highest one's 86% In and 14% Te."]}, "run_times": {"this_property": ["r²SCAN+rVV10 finite-difference Γ-point phonons with their ground state (4 atoms, 338 k-points): 25 s on 16 vCPUs (AMD EPYC).", "r²SCAN DFPT permittivity and Born charges with their ground state (4 atoms, 338 k-points, further k-points of its own for the field's response): 33 s on 16 vCPUs (AMD EPYC).", "Together these used 15 vCPU-minutes."]}}